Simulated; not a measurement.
{"formula": "LaPd2As2", "space_group": "I4/mmm", "property": "sound speeds, the Debye temperature, and rough estimates of the thermal conductivity", "method": {"name": "Christoffel's equation for sound, starting from the crystal as relaxed in r²SCAN+D3", "program": "dft", "run_in": "r²SCAN+D3", "by_quantity": ["Debye temperature, longitudinal speed of sound, transverse speed of sound: r²SCAN+D3, from the elastic constants"], "in_general": "The elastic constants, from strained cells in the ground state's own method, give the speeds and the Debye temperature. Cahill's model gives the conductivity of a glass, and Slack's formula a rough one for the crystal, with no scattering calculated and the anharmonicity guessed from Poisson's ratio. In our test on 51 measured crystals, with r²SCAN's elastic constants, Slack's was typically off by a factor of 2.6, either way. The ground state's own program gives the stresses. Our own scripts fit the elastic constants to them, and apply the published formulas."}, "values": {"longitudinal_sound_speed_of_a_polycrystal_in_km/s": 4.53, "shear_sound_speed_of_a_polycrystal_in_km/s": 2.26, "Debye_mean_of_the_sound_speeds_in_km/s": 2.52, "highest_sound_speed_in_any_direction_in_km/s": 4.73, "lowest_sound_speed_in_any_direction_in_km/s": 1.87, "acoustic_impedance_of_a_polycrystal_in_MRayl": 39.3, "Debye_temperature_from_the_elastic_constants_in_K": 281, "least_lattice_thermal_conductivity_at_300_K_by_Cahill's_model_in_W/(m_K)": 0.65, "lattice_thermal_conductivity_at_300_K_by_Slack's_formula_in_W/(m_K)": null}, "structure": {"cell": {"a": 4.302, "c": 10.38}, "sites": [["La", "2a", 0, 0, 0], ["Pd", "4d", 0, 0.5, 0.25], ["As", "4e", 0, 0, 0.38]], "relaxed_in": "r²SCAN+D3", "starting_structure": "a calculated one from the Materials Project"}, "notes_on_the_results": {"notes": ["Sound, from the elastic constants by the DFT code's r²SCAN+D3: in a polycrystal 4.53 km/s lengthwise and 2.26 in shear, from a bulk modulus of 119 GPa, a shear modulus of 44.3 GPa and a density of 8.67 g/cm³. Its acoustic impedance is 39.3 MRayl.", "The three waves' speeds in km/s are 4.55, 2.55 and 1.97 along a; 4.38, 2.55 and 2.55 along c. Over all directions they range from 1.87 to 4.73.", "Debye temperature: 281 K, from a mean speed of 2.52 km/s, which is over the single crystal's directions and weights the slowest waves most.", "Cahill's model gives 0.65 W/(m K) at 300 K for the conductivity that its lattice would have as a glass, which is roughly the least that it could have.", "In r²SCAN+D3 it is a metal, whose electrons carry and scatter heat, so Slack's estimate is left out."]}, "run_times": {"this_calculation": ["r²SCAN+D3 relaxation in a fixed cell for the elastic constants, 4 runs (5 atoms, 16×16×16 k-mesh): from 38 s (3 steps) to 4.9 min (5 steps) on 16 vCPUs, summing to 9.1 min."]}}